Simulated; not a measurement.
{"formula": "HgF2", "space_group": "Fm-3m", "property": "lattice thermal conductivity", "of": {"temperature_K": 600}, "method": {"name": "the phonons' Boltzmann equation with three-phonon, four-phonon and isotope scattering, and wave-like tunnelling between branches, on forces from r²SCAN", "program": "The DFT code, phono3py 4.13 and FourPhonon 1.3, with our own scripts for the force constants", "known_error": "In our tests near 300 K, some in PBEsol, crystals that were too anharmonic for this method or had imaginary modes came out at 0.3 to 4 times the measured value."}, "notes": ["Wavevectors q are in the reciprocal axes of the conventional cell.", "The values leave out spin–orbit coupling.", "The remaining notes are on the crystal's structure and ground state.", "The gap of a halide in r²SCAN is typically 25 to 35% too narrow, by our tests.", "With spin–orbit coupling a gap in r²SCAN is usually too narrow, so it needn't be nearer the real one than the gap without."], "caution": "Some of these results are doubtful; see the notes after them.", "values": {"conductivity_W_per_m_K": null}, "structure": {"cell": {"a": 5.547}, "sites": [["Hg", "4a", 0, 0, 0], ["F", "8c", 0.25, 0.25, 0.25]], "relaxed_in": "r²SCAN", "starting_structure": "a measured one from the Crystallography Open Database"}, "ground_state": {"method": "r²SCAN", "program": "dft", "energy_above_hull_meV_per_atom": 0, "magnetic_order": "none"}, "notes_on_the_results": {"notes": ["The conductivity isn't settled, since in displacements as large as thermal motion's at 600 K the cubic forces are 36.8% of the harmonic ones, and we trust force constants of the lattice at rest only up to 30%. The fitted force constants give no imaginary phonon.", "Its phonons' widths are on average 37.7% of their frequencies, counting none as over 100%, where we trust this perturbation theory only up to 8%. The solution itself came to 1.21 W/(m K), as a mean over directions. That and the figures below may be far off, and count as no values. In our tests, crystals that were too anharmonic mostly came out at 0.4 to 0.9 times their measured conductivities, but CuI at 4 times. The force constants were fitted to the forces in 70 randomly displaced supercells, with Born charges found by perturbation theory with r²SCAN.", "The heat capacity is 2.85 MJ/(m³ K). In displacements as large as classical thermal motion's, the cubic forces are 37% of the harmonic ones. The strongest bonds set that figure, which says little of a loosely held atom. Over all the modes, most of which carry little heat, the phonons' widths are on average 37.7% of their frequencies. Four-phonon collisions make 29% of the scattering of those that carry the heat.", "Half of the heat is carried by phonons below 79 cm⁻¹, and nine tenths below 248, in a spectrum that reaches 373. Half is carried by free paths of over 0.55 nm, in modes that hold 12% of the heat capacity. Half is carried by phonons that are faster than 2.2 km/s, and half by those that live longer than 0.33 ps. These medians follow whichever modes still carry the heat, so more scattering can raise them.", "By frequency, in steps of 50 cm⁻¹ from zero, the shares of the heat are 32, 24, 13, 13, 8 and 8%, with 2% above 300. By branch, counted from the lowest at each wavevector, the first 6 carry 15, 27, 18, 7, 9 and 15%, and the other 3 together 10%.", "These are the 8 modes with the largest shares of the heat on this mesh of 4,913 wavevectors, each with its number of equivalent wavevectors, its frequency, speed and lifetime, and their joint share: branch 3 at q = (1/17, 1/17, 1/17), ×8, 22 cm⁻¹, 3.6 km/s, 3.3 ps, 1.7%; branch 3 at q = (2/17, 0, 0), ×6, 29 cm⁻¹, 4.0 km/s, 3.3 ps, 1.5%; branch 2 at q = (3/17, 1/17, 1/17), ×24, 19 cm⁻¹, 2.1 km/s, 4.0 ps, 1.5%; branch 1 at q = (1/17, 1/17, 1/17), ×8, 11 cm⁻¹, 1.8 km/s, 12 ps, 1.5%; branch 2 at q = (1/17, 1/17, 1/17), ×8, 11 cm⁻¹, 1.8 km/s, 12 ps, 1.5%; branch 3 at q = (3/17, 1/17, 1/17), ×24, 45 cm⁻¹, 3.7 km/s, 1.2 ps, 1.4%; branch 2 at q = (2/17, 2/17, 0), ×12, 21 cm⁻¹, 1.9 km/s, 6.8 ps, 1.2%; branch 2 at q = (4/17, 2/17, 0), ×24, 27 cm⁻¹, 2.2 km/s, 2.8 ps, 1.0%. The modes nearest Γ also stand for the longer waves that the mesh misses, so their shares, and those of the lowest frequencies, depend on the mesh. The four-phonon rates are sampled at random, so the lifetime and share of a mode that is scattered mostly that way can be far off.", "It would be 26% higher without four-phonon scattering, the same with one isotope of each element, and 1% lower by relaxation times, which treat every collision as resisting the flow. Tunnelling between modes gives 41% of it, or 0.50 W/(m K), which is left out of the shares of the heat above. Our own correction for the longest sound waves, which phono3py's mesh samples poorly, gives 2% of the conductivity. In grains of 100 nm, whose walls scatter every phonon, it is 1.19 W/(m K), or 98% as much. That includes 0.50 W/(m K) of tunnelling, which was calculated again with the walls' scattering added to the modes' widths. Of the heat in those grains, tunnelling aside, half is carried below 82 cm⁻¹ and nine tenths below 252, and the lowest three branches carry 59%. Tunnelling isn't calculated again for the mean values without four-phonon scattering and with one isotope of each element, but is held at 0.50 W/(m K).", "By the fitted force constants, the lowest optical mode at Γ is 192 cm⁻¹, with 84% of its kinetic energy on F and 16% on Hg; and the lowest mode of the waves that double the cell, at L, is 57 cm⁻¹, moving the atoms mostly across the wavevector, with 95% of its kinetic energy on Hg. A mode can be low because its atoms are heavy, so these shares needn't show which atom is held most loosely.", "At 600 K its phonons are strongly damped. Heat then also shifts their frequencies, which is left out, and can change the value by a third or more.", "A separate calculation of its harmonic spectrum, by frozen waves, found no imaginary mode at its own wavevectors."]}, "run_times": {"this_property": ["Drawing of randomly displaced supercells: 1 s on 4 vCPUs (AMD EPYC).", "r²SCAN single point, 68 runs: from 9 s (21 atoms, 18 k-points) to 27 s (30 atoms, 20 k-points) on 4 vCPUs (AMD EPYC), summing to 20 min.", "r²SCAN single point, 6 runs (30 atoms): from 9 s (30 k-points) to 14 s (36 k-points) on 16 vCPUs (AMD EPYC), summing to 69 s.", "r²SCAN DFPT permittivity and Born charges with their ground state (3 atoms, 8×8×8 k-mesh, further k-points of its own for the field's response): 15 s on 4 vCPUs (AMD EPYC).", "phono3py and FourPhonon, phonon Boltzmann transport with three-phonon scattering and randomly sampled four-phonon processes, after a fit of force constants to given forces (3 atoms, 4,913 three-phonon q-points): 84 s on 16 vCPUs (AMD EPYC).", "Together these used 2.0 vCPU-hours."]}}